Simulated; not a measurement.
{"material": "amorphous SiO₂/largely crystalline HfO₂ with an oxide layer of 75% Pb and 25% Cs", "family": "dipole layers between amorphous silica and largely crystalline hafnia", "design": {"dopant": "Cs", "codopant": "Pb", "share": 75}, "added_cations_1e14_per_cm2": {"Cs": 1.81, "Pb": 5.44}, "method": "Learned potentials made this structure. NEP89 quenched the two films, and PET-MAD relaxed them, and then, with every mass set to 25 u, melted the middle of the stack at 5000 K, held it at 3200 K for 4.5 ps, cooled it to 1400 K in 9 ps and then to 100 K, and relaxed it. r²SCAN at 500 eV (PAW, Γ point, dipole correction) then relaxed it for up to 12 steps, towards 0.12 eV/Å. Atoms tagged 0 stayed where the potentials put them, and those tagged 2 moved as one body. The undoped stacks' and crystalline oxides' values were calculated beforehand in the DFT code, with the same PAW files. A threshold shift is the vacuum step of a blank, which is the same stack with a layer of HfO₂, less this stack's.", "check_against_measurements": "This method missed its check: for six elements, differences between mean shifts were 0.32 V off, where 0.25 was allowed and predicting no change gives 0.44. That supports a large change's direction, and not its size. The other quantities are unchecked. No measured shift was compared for Cs. No measured shift was compared for Pb.", "limits": "There is no silicon channel, gate metal or fixed charge, and the layer was put at the interface by hand. The potentials have no explicit long-range electrostatics. PET-MAD's energies favour large dipoles more than r²SCAN's do, so it probably exaggerates differences between layers. The slab's free faces can set its gap. The melt's height is fixed by an assumed volume for each oxide, which the added thickness mostly repeats.", "note": "This is one small glass. Its step scatters from glass to glass by 0.6 to 1.2 V, depending on the layer, so only the mean of many is a prediction. A state's shares are as the DFT code divides it among the atoms, and another division would give other shares.", "zero_of_the_shifts": "The blank only adds HfO₂ to HfO₂, which should shift nothing, yet its vacuum step lies 0.26 ± 0.05 V from that of the stack with no layer, for an unknown cause. So the zero of these shifts is unsure by about that much, and those from the blank were mostly more negative than the measured ones.", "threshold_shift_of_all_cells_V": {"mean": -1.32, "standard_error": 0.08, "cells": 127, "mean_from_the_stack_with_no_layer": -1.052}, "r2SCAN": {"vacuum_step_hafnia_less_silica_eV": 1.688, "slab_gap_eV": 1.431, "highest_filled_state_shares": {"Si": 0.01, "O": 0.79, "Hf": 0.03, "Pb": 0.17, "Cs": 0.0}, "lowest_empty_state_shares": {"Si": 0.04, "O": 0.4, "Hf": 0.0, "Pb": 0.56, "Cs": 0.0}, "threshold_shift_V": -3.061, "largest_force_left_eV_per_angstrom": 0.856, "dopants": {"Cs": {"effective_coordination_number": 5.22, "oxygen_bond_angstrom": 3.067, "share_of_its_oxygens_on_Si": 0.46, "share_of_its_oxygens_on_Hf": 0.54}, "Pb": {"effective_coordination_number": 3.75, "oxygen_bond_angstrom": 2.355, "share_of_its_oxygens_on_Si": 0.64, "share_of_its_oxygens_on_Hf": 0.41}}, "Si_O_Si_bridges": 44, "oxygens_on_one_Si": 8, "O_O_bonds": 0}, "structure_from_the_learned_potentials": {"cell_angstrom": [10.5, 10.5, 30.0], "elements": "Si Si Si O Si O Si O O O O Si Si Si Si O O Si O Si Si O O Si O Si O O Si O O Si O Si O Si Si O Si Si Si O O O O O O O O Si O O O O Si O O O O O O O O O O O O O O O O O O Hf Hf O O O O O O O O O Hf O O O O O O O O Hf O O O Hf O Hf O O Hf O Hf Hf Hf O O O Hf O O Hf Hf O O Hf O O Hf Hf O O O Hf Hf O O Hf Hf O Hf O O O O Hf Hf O O Hf O O Pb Pb Pb O Pb O O O O Pb O Cs Cs O Pb", "tags": "101111000111011101011101101001101000010001110000010101001001000001010111211112112111222122212111221211221122222222112222112121111211212112121221111111111111111", "positions_angstrom": [[2.924, 5.989, 11.481], [4.583, 10.281, 6.269], [5.64, 7.04, 11.482], [8.754, 2.16, 12.125], [2.022, 0.724, 11.405], [8.935, 3.839, 10.045], [7.96, 3.932, 8.655], [3.571, 0.845, 5.511], [2.392, 4.998, 7.773], [4.459, 3.127, 11.703], [5.914, 6.73, 9.864], [1.218, 8.545, 11.777], [2.43, 1.911, 6.028], [9.274, 0.736, 11.472], [5.402, 2.43, 10.615], [5.744, 0.935, 10.972], [4.439, 0.126, 7.872], [3.176, 3.292, 12.679], [9.932, 1.533, 7.528], [8.548, 6.333, 12.438], [8.165, 3.492, 11.468], [8.378, 10.058, 11.99], [4.771, 2.489, 9.05], [9.919, 7.014, 15.385], [4.435, 6.074, 12.028], [3.667, 1.329, 8.674], [1.907, 7.084, 12.049], [2.744, 3.464, 5.6], [8.448, 7.494, 6.826], [9.226, 6.694, 13.84], [0.98, 7.442, 15.07], [3.612, 7.319, 6.556], [2.428, 1.829, 12.507], [7.721, 10.218, 6.088], [0.664, 5.128, 5.908], [2.115, 6.365, 8.605], [6.062, 6.389, 8.295], [3.07, 6.282, 9.876], [2.249, 4.91, 6.148], [8.604, 1.15, 8.381], [9.87, 1.815, 5.924], [5.295, 8.575, 11.651], [0.502, 8.49, 10.247], [9.149, 6.784, 10.89], [9.361, 3.34, 5.586], [0.924, 1.578, 5.459], [7.606, 2.42, 8.196], [9.434, 7.773, 8.104], [8.337, 8.736, 5.786], [10.035, 7.352, 9.631], [4.711, 6.505, 7.435], [8.947, 0.882, 9.869], [7.852, 10.403, 7.7], [2.294, 4.463, 11.714], [9.651, 4.77, 6.33], [9.295, 4.494, 7.903], [0.593, 6.135, 9.175], [6.132, 10.405, 5.742], [3.072, 6.178, 5.5], [6.988, 6.729, 12.332], [4.128, 8.732, 5.97], [7.008, 7.414, 7.52], [8.808, 6.131, 5.996], [6.715, 4.896, 8.284], [2.352, 7.602, 7.566], [2.74, 1.093, 9.98], [8.712, 0.802, 5.344], [0.236, 9.011, 12.89], [2.51, 1.845, 7.655], [6.716, 3.42, 10.729], [8.525, 4.693, 12.435], [3.359, 3.757, 14.147], [8.602, 1.64, 24.582], [3.373, 6.814, 20.487], [8.433, 10.145, 20.456], [5.392, 8.889, 17.25], [3.107, 9.815, 15.252], [8.572, 3.391, 22.628], [9.87, 5.773, 16.438], [9.596, 3.698, 18.804], [0.918, 8.626, 24.656], [1.99, 5.448, 19.794], [4.142, 10.254, 19.161], [7.522, 5.433, 20.034], [4.726, 5.129, 23.112], [8.606, 8.633, 24.592], [8.569, 10.38, 22.636], [10.19, 1.371, 17.123], [5.846, 3.382, 22.816], [3.356, 1.633, 24.594], [8.575, 6.891, 22.626], [1.528, 0.153, 18.951], [0.602, 6.885, 22.826], [2.922, 3.604, 20.307], [1.809, 1.878, 20.739], [4.124, 3.281, 18.782], [3.358, 8.624, 24.582], [7.316, 6.882, 24.208], [9.507, 9.906, 18.784], [9.982, 5.137, 23.113], [7.44, 8.255, 20.107], [4.266, 5.072, 21.054], [7.311, 3.386, 24.208], [3.323, 6.862, 22.634], [8.86, 6.798, 20.511], [2.823, 0.129, 20.62], [9.982, 8.632, 23.125], [3.317, 10.386, 22.637], [3.318, 3.373, 22.628], [3.356, 5.12, 24.588], [9.983, 1.634, 23.12], [0.915, 1.635, 24.65], [0.913, 5.135, 24.646], [7.314, 10.384, 24.216], [3.78, 9.943, 17.087], [9.842, 8.682, 21.018], [0.594, 3.384, 22.83], [2.067, 10.38, 24.225], [6.167, 8.63, 24.64], [0.596, 10.382, 22.842], [5.357, 1.668, 19.072], [5.628, 8.706, 19.313], [6.161, 5.133, 24.637], [9.252, 8.383, 15.965], [8.603, 5.141, 24.579], [8.377, 3.664, 20.388], [0.505, 5.115, 18.156], [6.929, 2.794, 19.382], [6.748, 0.097, 19.46], [2.066, 6.876, 24.219], [0.773, 8.724, 18.98], [4.616, 7.006, 18.994], [4.726, 1.634, 23.118], [4.605, 8.575, 21.069], [6.164, 1.639, 24.641], [2.06, 8.572, 20.484], [4.421, 1.604, 20.934], [4.734, 8.628, 23.115], [0.226, 1.768, 18.95], [5.841, 10.383, 22.831], [10.244, 6.9, 18.965], [2.066, 3.38, 24.217], [5.848, 6.879, 22.817], [9.845, 5.102, 21.087], [2.868, 3.04, 16.567], [6.784, 9.598, 10.363], [0.846, 9.766, 14.92], [9.388, 1.562, 20.655], [2.946, 6.916, 15.907], [2.401, 9.687, 11.647], [4.777, 1.222, 17.134], [0.405, 0.941, 11.324], [2.169, 8.447, 17.573], [0.834, 3.573, 9.773], [1.527, 3.244, 18.575], [6.549, 5.267, 17.363], [5.66, 10.476, 13.895], [2.06, 5.163, 16.895], [8.519, 10.42, 16.799]]}, "structure_after_r2SCAN": {"cell_angstrom": [10.5, 10.5, 30.0], "elements": "Si Si Si O Si O Si O O O O Si Si Si Si O O Si O Si Si O O Si O Si O O Si O O Si O Si O Si Si O Si Si Si O O O O O O O O Si O O O O Si O O O O O O O O O O O O O O O O O O Hf Hf O O O O O O O O O Hf O O O O O O O O Hf O O O Hf O Hf O O Hf O Hf Hf Hf O O O Hf O O Hf Hf O O Hf O O Hf Hf O O O Hf Hf O O Hf Hf O Hf O O O O Hf Hf O O Hf O O Pb Pb Pb O Pb O O O O Pb O Cs Cs O Pb", "tags": "101111000111011101011101101001101000010001110000010101001001000001010111211112112111222122212111221211221122222222112222112121111211212112121221111111111111111", "positions_angstrom": [[2.708, 6.167, 11.53], [4.583, 10.281, 6.269], [5.446, 7.113, 11.408], [8.92, 2.215, 12.101], [2.031, 0.85, 11.403], [8.847, 3.866, 10.057], [7.96, 3.932, 8.655], [3.571, 0.845, 5.511], [2.392, 4.998, 7.773], [4.236, 3.518, 11.42], [5.748, 6.767, 9.812], [1.069, 8.751, 11.572], [2.43, 1.911, 6.028], [9.299, 0.679, 11.508], [5.252, 2.535, 10.662], [5.296, 1.047, 11.193], [4.439, 0.126, 7.872], [3.129, 3.508, 12.617], [9.932, 1.533, 7.528], [8.365, 6.41, 12.304], [8.162, 3.487, 11.526], [8.024, 10.333, 12.018], [4.771, 2.489, 9.05], [9.646, 6.963, 15.159], [4.205, 6.284, 12.092], [3.667, 1.329, 8.674], [1.65, 7.284, 11.989], [2.744, 3.464, 5.6], [8.448, 7.494, 6.826], [8.776, 7.024, 13.708], [0.591, 7.375, 14.565], [3.612, 7.319, 6.556], [2.467, 2.0, 12.439], [7.721, 10.218, 6.088], [0.664, 5.128, 5.908], [2.115, 6.365, 8.605], [6.062, 6.389, 8.295], [2.99, 6.35, 9.924], [2.249, 4.91, 6.148], [8.604, 1.15, 8.381], [9.87, 1.815, 5.924], [5.165, 8.654, 11.603], [0.56, 8.548, 9.997], [9.101, 6.884, 10.824], [9.361, 3.34, 5.586], [0.924, 1.578, 5.459], [7.606, 2.42, 8.196], [9.434, 7.773, 8.104], [8.337, 8.736, 5.786], [10.048, 7.359, 9.576], [4.711, 6.505, 7.435], [8.974, 0.814, 9.863], [7.852, 10.403, 7.7], [2.066, 4.66, 11.833], [9.651, 4.77, 6.33], [9.295, 4.494, 7.903], [0.578, 6.129, 9.154], [6.132, 10.405, 5.742], [3.072, 6.178, 5.5], [6.795, 6.644, 12.13], [4.128, 8.732, 5.97], [7.008, 7.414, 7.52], [8.808, 6.131, 5.996], [6.715, 4.896, 8.284], [2.352, 7.602, 7.566], [2.719, 1.112, 9.95], [8.712, 0.802, 5.344], [-0.164, 9.478, 12.285], [2.51, 1.845, 7.655], [6.683, 3.306, 10.891], [8.511, 4.773, 12.401], [3.479, 3.896, 14.071], [7.689, 1.351, 24.036], [2.537, 6.519, 19.941], [7.625, 9.883, 19.972], [4.375, 8.702, 16.724], [2.166, 10.155, 14.901], [7.659, 3.102, 22.081], [9.431, 5.602, 15.967], [8.909, 3.353, 18.309], [0.005, 8.337, 24.109], [1.16, 5.096, 19.36], [3.437, 10.019, 18.746], [6.74, 5.125, 19.428], [3.814, 4.839, 22.566], [7.693, 8.343, 24.045], [7.656, 10.09, 22.089], [9.333, 1.148, 16.538], [4.934, 3.092, 22.269], [2.444, 1.343, 24.048], [7.662, 6.601, 22.08], [0.977, -0.092, 18.03], [-0.311, 6.595, 22.28], [2.144, 3.252, 19.83], [0.889, 1.446, 20.121], [3.388, 3.06, 18.293], [2.445, 8.334, 24.036], [6.403, 6.592, 23.662], [8.893, 9.868, 18.385], [9.069, 4.847, 22.567], [6.694, 7.968, 19.29], [3.425, 4.784, 20.507], [6.398, 3.097, 23.662], [2.41, 6.572, 22.088], [8.042, 6.52, 19.951], [1.973, -0.238, 20.063], [9.069, 8.342, 22.579], [2.404, 10.096, 22.091], [2.405, 3.083, 22.082], [2.443, 4.83, 24.042], [9.07, 1.344, 22.574], [0.002, 1.345, 24.104], [-0.0, 4.845, 24.1], [6.401, 10.094, 23.67], [2.756, 9.841, 16.775], [8.911, 8.384, 20.514], [-0.318, 3.094, 22.283], [1.154, 10.09, 23.679], [5.254, 8.34, 24.093], [-0.317, 10.092, 22.296], [4.6, 1.405, 18.615], [4.799, 8.393, 18.719], [5.248, 4.843, 24.091], [9.233, 8.257, 16.125], [7.69, 4.851, 24.032], [7.606, 3.38, 19.857], [-0.153, 4.814, 17.743], [6.202, 2.497, 18.784], [5.968, -0.18, 18.945], [1.153, 6.586, 23.672], [-0.061, 8.439, 18.187], [3.779, 6.685, 18.429], [3.813, 1.344, 22.572], [3.749, 8.251, 20.496], [5.251, 1.35, 24.095], [1.167, 8.336, 19.794], [3.514, 1.409, 20.402], [3.821, 8.338, 22.569], [-0.556, 1.463, 18.43], [4.928, 10.093, 22.285], [9.535, 6.621, 18.495], [1.153, 3.09, 23.67], [4.935, 6.589, 22.271], [9.011, 4.819, 20.536], [2.27, 2.83, 16.204], [6.533, 9.876, 10.432], [0.056, 9.878, 14.642], [8.572, 1.299, 20.167], [2.499, 6.636, 15.59], [2.329, 9.798, 11.668], [4.005, 1.022, 16.715], [0.438, 1.185, 11.195], [1.522, 8.088, 17.034], [0.757, 3.47, 9.972], [0.816, 2.909, 18.046], [5.636, 4.79, 16.855], [4.908, 10.461, 13.976], [1.478, 4.971, 16.561], [7.761, 10.185, 16.45]]}, "run_times": ["melt and quench of 2 cells with the learned potential PET-MAD, 64 runs (159 atoms): 3,173 to 6,071 s each on 4 vCPUs (AMD EPYC).", "r²SCAN relaxation, 127 runs (159 atoms): 117 to 1,198 s each on 16 vCPUs (AMD EPYC, Intel Xeon).", "HSE06 single point, 4 runs (159 atoms): 474 to 796 s each on 16 vCPUs (AMD EPYC, Intel Xeon)."]}